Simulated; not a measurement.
{"series": "Loss of vinyl from P(vinyl)Z2 as a radical, in the gas", "what_changes": "the ligand Z, which stays", "about": "These values are gathered from the members' own records, and the series may have further members that aren't given here. A pair of members is compared in the methods that have both. The methods disagree on it if two put it in opposite orders, each by more than any stated margin, and it's otherwise too close to tell if one is within that margin. Signs are counted likewise. A percentage is null where the mean size is within the margin. Agreement between methods doesn't show that they're right.", "quantities": [{"quantity": "the reaction's enthalpy at 298 K, in kJ/mol", "methods_and_checks": ["Single points, in Gaussian bases, on PBE0-D3(BJ) structures, with shared vibrational and spin–orbit terms. CCSD(T) is in a triple-zeta basis, with MP2's correction to quadruple zeta. A member may never have been made. The check that follows covers only the members that are marked as within it. On 36 measured main-group bond enthalpies (nearly all to H, halogens or alkyls, and none of them to Ga or In), ωB97M-V is off by a mean of 10 kJ/mol (3.1%), and passes the marks that were set beforehand."], "members": [{"member": "PH2(vinyl) (Z = H)", "ωB97M-V": 343.0, "PBE0-D3(BJ)": 332.3, "r²SCAN-D4": 312.5, "ωB97M(2)": 345.3, "CCSD(T)": 334.5}, {"member": "PMe2(vinyl) (Z = Me)", "ωB97M-V": 349.4, "PBE0-D3(BJ)": 338.0, "r²SCAN-D4": 320.9, "ωB97M(2)": 353.2, "CCSD(T)": 344.0}, {"member": "P(vinyl)3 (Z = vinyl, vinyl)", "ωB97M-V": 310.5, "PBE0-D3(BJ)": 297.0, "r²SCAN-D4": 273.6, "ωB97M(2)": 316.1, "CCSD(T)": 307.9}, {"member": "P(vinyl)Cl2 (Z = Cl)", "ωB97M-V": 331.7, "PBE0-D3(BJ)": 318.9, "r²SCAN-D4": 300.6, "ωB97M(2)": 335.9, "CCSD(T)": 326.8}], "agreement": {"margin": 4.0, "all methods": {"on_each_member's_sign": {"agree": 4, "disagree": 0}, "on_each_pair's_order": {"agree": 6, "disagree": 0}}, "PBE0-D3(BJ) against ωB97M-V": {"on_each_member's_sign": {"agree": 4, "disagree": 0}, "on_each_pair's_order": {"agree": 6, "disagree": 0}, "mean_difference": -12.1, "mean_absolute_difference_as_percent_of_the_mean_size": 3.6, "mean_absolute_difference_in_changes_between_members_as_percent_of_their_mean_size": 7.7}, "r²SCAN-D4 against ωB97M-V": {"on_each_member's_sign": {"agree": 4, "disagree": 0}, "on_each_pair's_order": {"agree": 6, "disagree": 0}, "mean_difference": -31.7, "mean_absolute_difference_as_percent_of_the_mean_size": 9.5, "mean_absolute_difference_in_changes_between_members_as_percent_of_their_mean_size": 20.2}, "ωB97M(2) against ωB97M-V": {"on_each_member's_sign": {"agree": 4, "disagree": 0}, "on_each_pair's_order": {"agree": 6, "disagree": 0}, "mean_difference": 3.98, "mean_absolute_difference_as_percent_of_the_mean_size": 1.2, "mean_absolute_difference_in_changes_between_members_as_percent_of_their_mean_size": 8.0}, "CCSD(T) against ωB97M-V": {"on_each_member's_sign": {"agree": 4, "disagree": 0}, "on_each_pair's_order": {"agree": 6, "disagree": 0}, "mean_difference": -5.35, "mean_absolute_difference_as_percent_of_the_mean_size": 1.6, "mean_absolute_difference_in_changes_between_members_as_percent_of_their_mean_size": 14.2}}}, {"quantity": "the length of the bond that breaks, in Å", "methods_and_checks": ["Relaxed in PBE0-D3(BJ), in the DFT code. On 33 measured gas-phase bond lengths, PBE0-D3(BJ) is off by a mean of 0.009 Å (0.5%), and passes the marks that were set beforehand."], "members": [{"member": "PH2(vinyl) (Z = H)", "PBE0-D3(BJ)": 1.823}, {"member": "PMe2(vinyl) (Z = Me)", "PBE0-D3(BJ)": 1.808}, {"member": "P(vinyl)3 (Z = vinyl, vinyl)", "PBE0-D3(BJ)": 1.812}, {"member": "P(vinyl)Cl2 (Z = Cl)", "PBE0-D3(BJ)": 1.803}]}]}